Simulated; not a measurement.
{"formula": "ZnS", "space_group": "F-43m", "property": "pair of antisites", "of": {"defect": "S and Zn on each other's sites", "charge": 0}, "method": {"name": "r²SCAN supercell, relaxed in a fixed cell", "program": "dft", "known_error": "It wasn't checked against measurement; in seven tests a larger cell changed it by up to 0.34 eV, and may change it by more where the two atoms aren't neighbours or leave their sites."}, "notes": ["Two nearby atoms of unlike elements, from among S and Zn, were exchanged in a supercell of 64 atoms that repeats every 10.8 Å, and all atoms were relaxed in the fixed cell.", "Only the neutral defect was calculated, though in a crystal with a gap a charged one may cost less.", "The remaining notes are on the crystal's structure and ground state.", "The gap in r²SCAN is typically 20 to 30% too narrow, by our tests."], "caution": "Some of these results are doubtful; see the notes after them.", "values": {"energy_to_exchange_two_nearby_atoms_eV": 7.51}, "structure": {"cell": {"a": 5.39}, "sites": [["Zn", "4a", 0, 0, 0], ["S", "4c", 0.25, 0.25, 0.25]], "relaxed_in": "r²SCAN", "starting_structure": "a measured one from the Crystallography Open Database"}, "ground_state": {"method": "r²SCAN", "program": "dft", "energy_above_hull_meV_per_atom": 0, "magnetic_order": "none"}, "notes_on_the_results": {"notes": ["The pair is S–Zn (2.33 Å), whose exchange takes 7.51 eV.", "The mean distance to the atoms that were nearest to each site goes from 2.33 to 2.47 Å with Zn on S's site and from 2.33 to 2.52 Å with S on Zn's site.", "The exchanged atoms' moments: S +0.4 μB, against +0.0 on its own site. Each is counted in a sphere whose size follows the atom's shortest bond, so part of a change can come from that. It has a moment of 2.00 μB. The crystal's gap in r²SCAN is 2.70 eV, and the swap leaves 1.0 electrons in it, about 0.4 eV above the valence band, and 1.0 electrons in it, about 0.7 eV above the valence band, and 2.0 electrons in it, about 1.2 eV above the valence band, and 2.0 empty states in it, about 2.0 eV above the valence band, and 2.0 empty states in it, about 2.4 eV above the valence band.", "A learned potential (PET-OMat) gave DFT its first guess, and found no other low minimum by pushing the atoms around this pair, leaving aside any in which it goes back. The relaxation kept any symmetry that the pair has, which may be all that stops its atoms from going back."]}, "run_times": {"this_property": ["The learned potential PET-OMat, relaxations of a supercell with an antisite pair (64 atoms, 1 defect position): 52 s on 16 vCPUs (AMD EPYC).", "r²SCAN relaxation in a fixed cell, 3 runs (64 atoms, 4 k-points): from 31 s (4 steps) to 4.1 min (spin-polarised, 4 steps) on 16 vCPUs (AMD EPYC), summing to 6.0 min.", "r²SCAN single point, 4 runs: from 1 s (2 atoms, 128 k-points) to 84 s (64 atoms, 4 k-points, spin-polarised) on 4 vCPUs (AMD EPYC), summing to 2.7 min.", "r²SCAN single point (64 atoms, 3×3×3 k-mesh, spin-polarised): 2.5 min on 16 vCPUs (AMD EPYC).", "Together these used 2.7 vCPU-hours.", "Its runs, timed or not, include those on the perfect crystal."]}}